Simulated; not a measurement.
{"formula": "ZrRh5Zn2", "space_group": "I4/mmm", "property": "electric field gradients and quadrupole couplings", "method": {"name": "r²SCAN", "program": "dft", "known_error": "In our tests on 74 crystals, 83 quadrupole couplings of various elements lay typically 10% from the measured ones, and within 25% four times in five, though small ones can be far off."}, "notes": ["The gradients are for atoms at rest. Vzz is the tensor's principal value of largest size. A coupling is the size of eQVzz/h, for the isotope's tabulated quadrupole moment Q (Stone, IAEA, INDC(NDS)-0833, 2021). A site's number counts its element's sites in the structure's order."], "caution": "Some of these results are doubtful; see the notes after them.", "values": {"sites": {"Zr": {"Vzz_1e21_V_per_m2": null}, "Rh1": {"Vzz_1e21_V_per_m2": -3.62, "asymmetry": 0.0}, "Rh2": {"Vzz_1e21_V_per_m2": 3.73, "asymmetry": 0.63}, "Zn": {"Vzz_1e21_V_per_m2": -0.79, "asymmetry": 0.0, "Vzz_axis": "along c", "isotope": "67Zn", "quadrupole_coupling_size_MHz": 2.33, "highest_NQR_line_MHz": 0.699}}}, "structure": {"cell": {"a": 4.037, "c": 14.024}, "sites": [["Zr", "2a", 0, 0, 0], ["Rh", "2b", 0, 0, 0.5], ["Rh", "8g", 0, 0.5, 0.1336], ["Zn", "4e", 0, 0, 0.2499]], "relaxed_in": "r²SCAN", "starting_structure": "a calculated one from the Alexandria database"}, "ground_state": {"method": "r²SCAN", "program": "dft", "energy_above_hull_meV_per_atom": 22, "magnetic_order": "none"}, "notes_on_the_results": {"notes": ["In 10²¹ V/m², Vzz comes out as under 0.005 in size at Zr. That isn't given as a value, since it changes much with the k-points.", "At Rh1 and Rh2, a coarser mesh of k-points may change the gradient by up to a quarter, or by 0.04 × 10²¹ V/m² where it is small."]}, "run_times": {"this_property": ["r²SCAN single point with electric field gradients (8 atoms, 3,200 k-points): 15 s on 16 vCPUs (AMD EPYC).", "r²SCAN single point with electric field gradients (8 atoms, 1,728 k-points): 30 s on 4 vCPUs (AMD EPYC).", "Together these used 6.0 vCPU-minutes."]}}